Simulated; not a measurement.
{"formula": "SrCa4Zn5", "space_group": "P4/mmm", "property": "relaxed structure and formation energy", "method": {"name": "r²SCAN", "program": "dft", "known_error": "On alloys and other crystals with few anions or none in our tests, it missed measured formation enthalpies by 0.05 eV per atom and volumes by 1.5% on average. Its competing phases and elements may have used any of our builds. Put on one zero, their energies agreed within 0.13 meV per atom in nine of ten, but about one magnetic run in fifty ended in another state."}, "notes": ["A learned potential took the relaxation's first steps, and DFT finished it. No distortion of lower symmetry was looked for, except any that an order of spins or orbitals brings, so the crystal may be unstable against one.", "The hull is built from a list of measured and predicted phases of these elements, in the same method. Most of those were relaxed by a learned potential and then loosely by DFT, which in a few left the potential's cell as it was.", "The states at the Fermi level are averaged over about 0.1 eV.", "A label such as Ca1 counts that element's sites, in the structure's order.", "The formation energy is relative to fcc Sr (ferromagnetic in r²SCAN, unlike the real metal; the moments lower that metal by about 8 meV per Sr atom), fcc Ca and hcp Zn.", "Our list of phases has no other structure of this formula, so none was compared."], "values": {"formation_energy_eV_per_atom": -0.211, "energy_above_hull_meV_per_atom": 35, "cohesive_energy_eV_per_atom": 1.96, "band_gap_eV": 0.0, "states_at_fermi_level_per_eV_per_atom": 0.61, "unenhanced_sommerfeld_coefficient_mJ_per_K2_per_mol_of_atoms": 1.45, "density_g_per_cm3": 3.77, "volume_Å3_per_atom": 25.32, "magnetic_order": "none", "dimensions_of_bonding": 3, "is_polar": false, "nearest_neighbours_Å": {"Ca–Zn": 3.14, "Sr–Zn": 3.35}, "neighbours": {"Sr": "8 Zn at 3.35 Å, 4 Sr at 3.71 Å and 2 Ca at 3.80 Å", "Ca1": "8 Zn (4 at 3.14 and 4 at 3.17 Å), 5 Ca (1 at 3.58 and 4 at 3.71 Å) and 1 Sr at 3.80 Å", "Ca2": "8 Zn at 3.18 Å and 6 Ca (1 at 3.58, 1 at 3.60 and 4 at 3.71 Å)", "Zn1": "8 Ca at 3.18 Å", "Zn2": "4 Ca at 3.14 Å and 4 Sr at 3.35 Å", "Zn3": "8 Ca (4 at 3.17 and 4 at 3.18 Å)"}, "shortest_distances_of_other_pairs_Å": {"Zn–Zn": 3.51}, "lowest_mixture_of_other_formulas": [{"formula": "CaZn", "space_group": "Pnma", "share_of_atoms": 0.6, "formation_energy_eV_per_atom": -0.252, "structure_is_by_analogy": true}, {"formula": "CaZn2", "space_group": "Imma", "share_of_atoms": 0.3, "formation_energy_eV_per_atom": -0.318, "structure_is_from": "the Materials Project"}, {"formula": "Sr", "share_of_atoms": 0.1}], "energy_above_that_mixture_meV_per_atom": 35}, "structure": {"cell": {"a": 3.712, "c": 18.372}, "sites": [["Sr", "1a", 0, 0, 0], ["Ca", "2g", 0, 0, 0.2068], ["Ca", "2g", 0, 0, 0.4019], ["Zn", "1d", 0.5, 0.5, 0.5], ["Zn", "2h", 0.5, 0.5, 0.1129], ["Zn", "2h", 0.5, 0.5, 0.3039]], "relaxed_in": "r²SCAN", "before_relaxation": {"source": "a calculated one from the Alexandria database", "space_group": "P4/mmm", "cell": {"a": 3.704, "c": 18.81}, "sites": [["Sr", "1a", 0, 0, 0], ["Ca", "2g", 0, 0, 0.2074], ["Ca", "2g", 0, 0, 0.4025], ["Zn", "1d", 0.5, 0.5, 0.5], ["Zn", "2h", 0.5, 0.5, 0.1112], ["Zn", "2h", 0.5, 0.5, 0.3053]]}}, "notes_on_the_results": {"notes": ["The relaxed crystal is itself among the listed phases, one from Alexandria.", "No lower state came from starting with parallel or opposed spins. The first, coarse run had moments, which died in the relaxation."]}, "run_times": {"relaxation_and_ground_state": ["The learned potential PET-MAD, first guess at the structure, which DFT may not use (10 atoms): 14 s on 4 vCPUs (AMD EPYC).", "r²SCAN single point, 11 runs (10 atoms): from 8 s (128 k-points, light settings) to 37 s (36 k-points, spin-polarised) on 4 vCPUs (AMD EPYC), summing to 3.4 min.", "r²SCAN single point, 2 runs (20 atoms, spin-polarised, light settings): 9 s (64 k-points) and 12 s (81 k-points) on 16 vCPUs (AMD EPYC).", "r²SCAN relaxation, 3 runs (10 atoms): from 9 s (392 k-points, 4 steps) to 15 s (144 k-points, spin-polarised, 5 steps) on 16 vCPUs (AMD EPYC), summing to 39 s.", "r²SCAN single point with band energies (10 atoms, 256 k-points, bands at 102 k-points): 13 s on 16 vCPUs (AMD EPYC).", "Together these used 34 vCPU-minutes."]}}